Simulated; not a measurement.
{"formula": "TlBa2AcO5", "space_group": "Cmc2_1", "property": "spin–orbit splittings at the band edges", "method": {"name": "r²SCAN with spin–orbit coupling", "program": "dft", "known_error": "In our tests on 11 semiconductors with no atom heavier than tellurium, r²SCAN's split-off energies were typically 5% under the measured ones (in Carrier and Wei, arXiv:cond-mat/0403409), while its gaps are usually too narrow, and its spin splittings have had only one test against measurement (Sakano et al., arXiv:1205.3005)."}, "notes": ["The bands, and so the gap, were made self-consistent with spin–orbit coupling, with no atom moved.", "Coordinates of k are in the reciprocal axes of the conventional cell.", "The remaining notes are on the crystal's structure and ground state.", "The gap in r²SCAN is typically 20 to 30% too narrow, by our tests.", "With spin–orbit coupling a gap in r²SCAN is usually too narrow, so it needn't be nearer the real one than the gap without."], "caution": "Some of these results are doubtful; see the notes after them.", "values": {"r²SCAN_gap_without_the_coupling_eV": 1.38, "r²SCAN_gap_with_the_coupling_eV": 1.21, "valence_top_at": "near k = (0.45, 0.01, 0)", "conduction_bottom_at": "Γ", "valence_spin_splitting_meV": 56, "conduction_spin_splitting_meV": 0, "conduction_spin_splitting_coefficient_α_eV_Å": 0.06}, "structure": {"cell": {"a": 3.757, "b": 15.101, "c": 12.506}, "sites": [["Tl", "4a", 0, 0.0039, 0], ["Ba", "4a", 0, 0.3751, 0.2361], ["Ba", "4a", 0, 0.3742, 0.7493], ["Ac", "4a", 0, 0.2612, 0.4829], ["O", "4a", 0, 0.0066, 0.6703], ["O", "4a", 0, 0.1121, 0.4025], ["O", "4a", 0, 0.2186, 0.8484], ["O", "4a", 0, 0.234, 0.117], ["O", "4a", 0, 0.4291, 0.452]], "relaxed_in": "r²SCAN", "starting_structure": "a calculated one from the Alexandria database"}, "ground_state": {"method": "r²SCAN", "program": "dft", "energy_above_hull_meV_per_atom": 38, "magnetic_order": "none"}, "notes_on_the_results": {"notes": ["r²SCAN's gap with the coupling, 1.21 eV, is well under HSE06's with spin–orbit coupling, 2.13, which can make the spin splittings many times too large.", "Without the coupling, neither edge is a threefold level that lies clear of the other bands, so no split-off energy is given.", "Spins at the valence edge: the band's two branches lie 56 meV apart, with their spins along [0 1 0]. The edge is a valley away from the k-points at which time reversal makes them meet, so it has no linear coefficient. Of such points the band comes nearest to the edge at the zone-boundary point k = (0.5, 0.5, 0.5), 33 meV lower, near which its branches part by 2αk, with α of 0.13 eV Å along [0 0 1] and next to nothing across it.", "Spins at the conduction edge: the band's two branches lie within 1 meV of each other. Near Γ they part by 2αk, with a linear coefficient α of 0.06 eV Å along [1 0 0] and next to nothing across it. The spins keep mostly to one axis, along [0 1 0]. Their component along it makes up 95% of their squared length, with each direction of k weighted by its splitting squared. Rashba's pattern makes up 72% of the spins' squared length, with the same weights."]}, "run_times": {"this_property": ["r²SCAN+SOC single point with band energies (18 atoms, 24 k-points, with a search for the band edges over many further k-points): 12 min on 16 vCPUs (Intel Xeon)."]}}